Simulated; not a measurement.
{"formula": "TlTbP2Se6", "space_group": "P2_1", "property": "band gap", "method": {"name": "HSE06, without phonons or spin–orbit coupling, but for the values that name the coupling", "program": "our DFT code", "known_error": "In our tests on six semiconductors with 4f electrons in the core, HSE06's gap was narrower than the measured one, mostly an edge of absorption, by 0.35 eV on average and by up to 0.6."}, "notes": ["HSE06's band edges were sought on its k-mesh, at points where the ground state's bands lie at or near their edges, and where its own levels pointed to a narrower gap. So a place that symmetry doesn't fix is usually taken from those bands, and is only rough.", "Real 4f levels can lie within the gap, and absorb light below it.", "Coordinates of k are in the reciprocal axes of the conventional cell.", "The remaining notes are on the crystal's structure and ground state.", "Tb is calculated as trivalent, with its 4f electrons held in the core, so their moment and levels are left out. Its PAW file is pslibrary's, regenerated with an added f projector that was set by agreement with VASP.", "The ground state's values with spin–orbit coupling are our DFT code's without it, plus the changes that VASP finds in r²SCAN, since our DFT code can't add it with our PAW files that hold 4f electrons in the core."], "structure": {"cell": {"a": 6.761, "b": 7.54, "c": 10.163, "beta": 90.83}, "sites": [["Tl", "2a", 0.1824, 0, 0.4916], ["Tb", "2a", 0.2862, 0.7779, 0.9981], ["P", "2a", 0.1865, 0.2865, 0.8225], ["P", "2a", 0.3125, 0.5065, 0.7012], ["Se", "2a", 0.0917, 0.6915, 0.2601], ["Se", "2a", 0.0993, 0.7178, 0.7297], ["Se", "2a", 0.129, 0.4113, 0.0164], ["Se", "2a", 0.3517, 0.411, 0.5057], ["Se", "2a", 0.425, 0.0859, 0.8275], ["Se", "2a", 0.4267, 0.0875, 0.1752]], "relaxed_in": "r²SCAN+rVV10", "starting_structure": "a calculated one from the Materials Project"}, "values": {"band_gap_eV": 2.07, "gap_type": "indirect", "valence_top_at": "zone-boundary point k = (0.5, 0, −0.5)", "conduction_bottom_at": "Γ", "least_direct_gap_eV": 2.34, "least_direct_gap_at": "near k = (0.49, 0, 0.4)", "band_gap_with_spin_orbit_eV": 2.04, "least_direct_gap_with_spin_orbit_eV": 2.32}, "ground_state": {"method": "r²SCAN+rVV10", "program": "our DFT code", "energy_above_hull_meV_per_atom": 0, "band_gap_eV": 1.66, "band_gap_with_spin_orbit_eV": 1.64, "magnetic_order_without_4f_moments": "none"}, "notes_on_the_results": {"notes": ["The gap with spin–orbit coupling is HSE06's, less the 0.03 eV that the coupling takes from the gap in VASP's r²SCAN on this structure. That is only an estimate. The least direct gap with it is estimated in the same way. The coupling can't be added in our DFT code, since our PAW files with 4f electrons in the core are only scalar-relativistic."]}, "run_times": {"this_property": ["Our DFT code, HSE06 single point with band energies (20 atoms, 24 k-points, bands at 5 k-points): 5.0 min on 32 vCPUs (AMD EPYC)."]}}